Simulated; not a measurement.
{"formula": "HfMn6Ga2Sn4", "space_group": "P6/mmm", "property": "Mössbauer parameters", "of": {"nucleus": "119Sn"}, "method": {"name": "r²SCAN", "program": "dft", "known_error": "In our tests its isomer shifts missed 27 measured ones by 0.12 mm/s on average, and its splittings were typically a quarter off, and too large for tin(II)."}, "notes": ["The parameters are for atoms at rest. Velocities are for the γ ray of 23.87 keV. The splitting has the sign of eQVzz, for the excited level's tabulated quadrupole moment Q of −132 mb (Stone, IAEA, INDC(NDS)-0833, 2021). A site's number counts its element's sites in the structure's order.", "The hyperfine field rests on the calculated magnetic order, leaves out its orbital and dipolar parts, and isn't given as a value. At Sb in Pd₂MnSb it was 15% too large (Phys. Rev. C 13, OSTI 7362589).", "The isomer shift is against CaSnO₃ or SnO₂, from the density at the nucleus by a straight line that is fitted to the measured shifts of 27 sites. How well it ranks similar crystals hasn't been tested.", "Spin–orbit coupling is left out, which can move the gradients at and beside Hf and Sn. In our tests it moved some heavy elements' by next to nothing, and Bi's in Bi₂Se₃ by over half.", "The gradients are those of the magnetic state, whose order, uneven filling of the orbitals or slight distortion can give a site a gradient or an asymmetry that the structure's symmetry forbids.", "The remaining notes are on the crystal's structure and ground state.", "r²SCAN puts grey tin, the reference for Sn, about 0.1 eV per atom too far below white tin, the metal (against the real difference in Mehl et al., arXiv:2010.07168). So a metal's formation energy can be about 0.1 eV too high for each Sn atom, as our fit to measured intermetallics also finds, with a wide scatter. That changes its energy above the hull only where elemental Sn is a competing phase.", "r²SCAN can give a metal moments that are too large, or that the real one lacks, and can choose the wrong order.", "r²SCAN's large moments on Mn made several metals' volumes over 5% too large in our tests."], "values": {"sites": {"Sn1": {"isomer_shift_mm_per_s": 2.03, "quadrupole_splitting_mm_per_s": 1.37, "Vzz_1e21_V_per_m2": -16.6, "asymmetry": 0, "Vzz_axis": "along c", "contact_hyperfine_field_T": null}, "Sn2": {"isomer_shift_mm_per_s": 1.9, "quadrupole_splitting_mm_per_s": 0.24, "Vzz_1e21_V_per_m2": -2.95, "asymmetry": 0, "Vzz_axis": "along c (along its bonds to Hf and Sn)", "contact_hyperfine_field_T": null}}, "mean_isomer_shift_mm_per_s": 1.96}, "structure": {"cell": {"a": 5.502, "c": 8.827}, "sites": [["Hf", "1a", 0, 0, 0], ["Mn", "6i", 0.5, 0, 0.2292], ["Ga", "2c", "1/3", "2/3", 0], ["Sn", "2d", "1/3", "2/3", 0.5], ["Sn", "2e", 0, 0, 0.3304]], "relaxed_in": "r²SCAN", "starting_structure": "a calculated one, made by putting other elements into a structure from the Materials Project or the Crystallography Open Database and relaxing it with the learned potential PET-OMat"}, "ground_state": {"method": "r²SCAN", "program": "dft", "energy_above_hull_meV_per_atom": 20, "magnetic_order": "ferromagnetic"}, "notes_on_the_results": {"notes": ["At Sn1 the calculation gives a contact hyperfine field of −5.9 T, counted as positive along the crystal's net spin moment.", "At Sn2 the calculation gives a contact hyperfine field of −5.4 T, counted as positive along the crystal's net spin moment.", "By Löwdin's projections, Sn1's valence shell holds 1.54 s and 2.90 p electrons, of which the p orbital along the axis of Vzz holds 1.18 electrons, and the two across it 0.86 each on average; Sn2's valence shell holds 1.50 s and 3.06 p electrons, of which the p orbital along the axis of Vzz holds 1.00 electrons, and the two across it 1.03 each on average. These counts move charge from anions to cations, so they compare only between sites with like neighbours, and to about 0.03 electron. In our tests such counts followed large changes of a gradient, but not always those of about 10%. In a few test crystals an s electron was worth about +3.6 mm/s of shift, and a p electron −0.4."]}, "run_times": {"this_property": ["r²SCAN single point with electric field gradients, 2 runs (13 atoms, spin-polarised): 37 s (486 k-points) and 66 s (1,152 k-points) on 16 vCPUs (AMD EPYC).", "r²SCAN single point (13 atoms, 486 k-points, spin-polarised): 42 s on 16 vCPUs (AMD EPYC).", "Together these used 39 vCPU-minutes."]}}